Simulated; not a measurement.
{"formula": "Sr5Ge2As", "space_group": "I4/mcm", "property": "relaxed structure and formation energy", "method": {"name": "r²SCAN", "program": "dft", "known_error": "On alloys and other crystals with few anions or none in our tests, it missed measured formation enthalpies by 0.05 eV per atom and volumes by 1.5% on average. Its competing phases and elements may have used any of our builds. Put on one zero, their energies agreed within 0.13 meV per atom in nine of ten, but about one magnetic run in fifty ended in another state."}, "notes": ["A learned potential took the relaxation's first steps, and DFT finished it. No distortion of lower symmetry was looked for, except any that an order of spins or orbitals brings, so the crystal may be unstable against one.", "A label such as Sr1 counts that element's sites, in the structure's order.", "Our list of phases has no other structure of this formula, so none was compared.", "Its gap is called direct or indirect in the zone of the magnetic cell, which is twice as large as the crystal's primitive cell and folds its bands.", "r²SCAN can choose the wrong magnetic order, or give one to a crystal that really has none."], "structure": {"cell": {"a": 8.181, "c": 15.274}, "sites": [["Sr", "4c", 0, 0, 0], ["Sr", "16l", 0.1726, 0.6726, 0.1436], ["Ge", "8h", 0.3849, 0.8849, 0], ["As", "4a", 0, 0, 0.25]], "relaxed_in": "r²SCAN", "before_relaxation": {"source": "a calculated one from the Alexandria database", "space_group": "I4/mcm", "cell": {"a": 8.217, "c": 15.387}, "sites": [["Sr", "4c", 0, 0, 0], ["Sr", "16l", 0.1729, 0.6729, 0.1436], ["Ge", "8h", 0.384, 0.884, 0], ["As", "4a", 0, 0, 0.25]]}}, "values": {"formation_energy_eV_per_atom": -0.853, "energy_above_hull_meV_per_atom": 23, "cohesive_energy_eV_per_atom": 3.3, "band_gap_eV": 0.45, "gap_is_direct": false, "least_direct_gap_eV": 0.49, "density_g_per_cm3": 4.28, "volume_Å3_per_atom": 31.95, "magnetic_order": "antiferromagnetic", "kind_of_order_is_decided_in_this_method": true, "net_moment_μB_per_formula_unit": 0.0, "dimensions_of_bonding": 3, "is_polar": false, "nearest_neighbours_Å": {"Ge–Ge": 2.66, "Sr–Ge": 3.25, "Sr–As": 3.44}, "neighbours": {"Sr1": "4 Ge at 3.29 Å, 8 Sr at 3.74 Å and 2 As at 3.82 Å", "Sr2": "3 Ge (2 at 3.25 and 1 at 3.29 Å), 2 As at 3.44 Å and 4 Sr (1 at 3.71, 2 at 3.74 and 1 at 3.99 Å)", "Ge": "1 Ge at 2.66 Å and 8 Sr (4 at 3.25 and 4 at 3.29 Å)", "As": "10 Sr (8 at 3.44 and 2 at 3.82 Å)"}, "lowest_mixture_of_other_formulas": [{"formula": "Sr2Ge", "space_group": "Pnma", "share_of_atoms": 0.562, "formation_energy_eV_per_atom": -0.649, "structure_is_from": "the Materials Project"}, {"formula": "Sr3As2", "space_group": "Pnma", "share_of_atoms": 0.312, "formation_energy_eV_per_atom": -1.347, "structure_is_by_analogy": true}, {"formula": "SrGe", "space_group": "Cmcm", "share_of_atoms": 0.125, "formation_energy_eV_per_atom": -0.721, "structure_is_from": "the Materials Project"}], "energy_above_that_mixture_meV_per_atom": 23}, "notes_on_the_results": {"notes": ["The hull is built from a list of measured and predicted phases of these elements, in the same method. Most of those were relaxed by a learned potential and then loosely by DFT, which in a few left the potential's cell as it was. Unlike the crystal, the competing phases and elements weren't searched for opposed orders of spins that no one atom holds, which could lower some of them.", "The formation energy is relative to fcc Sr (ferromagnetic in r²SCAN, unlike the real metal; the moments lower that metal by about 8 meV per Sr atom), diamond Ge and black As (not its usual form).", "The relaxed crystal is itself among the listed phases, one from Alexandria.", "Each spin is spread over several atoms or lies between them. The spin density's absolute value adds up to 0.91 μB per formula unit, and the moments within atomic spheres, without their signs, to 0.21. The state that counts as parallel spins has a net moment of 0.98 μB per formula unit."]}, "run_times": {"relaxation_and_ground_state": ["The learned potential PET-MAD, first guess at the structure, which DFT may not use (16 atoms): 7 s on 4 vCPUs (Intel Xeon).", "r²SCAN single point, 7 runs (16 atoms): from 12 s (75 k-points, light settings) to 55 s (75 k-points, spin-polarised, light settings) on 4 vCPUs (AMD EPYC), summing to 3.1 min.", "r²SCAN single point, 5 runs: from 17 s to 27 s (both of those: 16 atoms, 75 k-points, spin-polarised, light settings) on 16 vCPUs (AMD EPYC), summing to 1.9 min.", "r²SCAN relaxation, 2 runs (16 atoms, 75 k-points): 11 s (4 steps) and 16 s (spin-polarised, 5 steps) on 16 vCPUs (AMD EPYC).", "r²SCAN single point, 15 runs (spin-polarised): from 34 s (16 atoms, 32 k-points, light settings) to 7.7 min (32 atoms, 100 k-points) on 4 vCPUs (Intel Xeon), summing to 37 min.", "r²SCAN single point, 2 runs (32 atoms, 108 k-points, spin-polarised): 2.3 to 3.0 min each on 16 vCPUs (Intel Xeon).", "r²SCAN single point with band energies (32 atoms, 100 k-points, bands at 25 k-points, spin-polarised): 1.7 min on 16 vCPUs (Intel Xeon).", "r²SCAN single point with band energies (32 atoms, 100 k-points, bands at 10 k-points, spin-polarised): 2.2 min on 4 vCPUs (Intel Xeon).", "Together these used 5.4 vCPU-hours."]}}